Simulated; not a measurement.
{"material": "amorphous P₀.₉Ga₀.₁O₂.₄ on Ge", "family": "amorphous insulators on silicon, germanium and other cubic channels", "design": {"channel": "Ge", "host": "P", "guest": "Ga", "share": 0.1, "nitrogen": 0}, "what": "one cell of amorphous P₀.₉Ga₀.₁O₂.₄", "formula": "Ga3O77P29", "method": "Quenched from the melt with the learned potential PET-MAD, which also gave the vibrations, and relaxed with its cell in r²SCAN (our DFT code). The gap with vibrations is from one snapshot, so its difference from the gap at rest is noisy. A gap is at Γ. It passes over one filled level for every 20 anions, and up to as many empty ones that are spread over fewer than ten atoms. The optical permittivity is from r²SCAN in VASP.", "check_against_measurements": {"summary": "This method failed its check, against internal photoemission from one group on 12 channels and photoemission from seven groups on silicon. Between channels, a change in the insulator's conduction edge over the channel's valence edge was 0.68 eV off (root mean square), where 0.5 was allowed and predicting no change gives 0.70. A change of insulator was 0.69 eV off for electrons, against 0.64, and 0.87 for holes, against 0.92. Without silica, both were about twice as far off as predicting no change. Against internal photoemission, the conduction edges of insulators other than silica lay 0.5 eV too low on silicon, on average, and 0.5 eV too high on germanium. Barriers for holes were 0.7 eV too high on average, and Al₂O₃'s and HfO₂'s on silicon 0.9 to 2.3 eV too high. Nine of the alloy channels weren't compared, SiGe among them. The channel's gap, which the barrier for electrons subtracts, is unchecked, as are the density, the permittivity and the bonds.", "properties": {}}, "caveats": ["By our own rule, a cell is partly crystallised if its cations' strongest Bragg peak is over half a perfect crystal's. Glassy ones have 0.15 to 0.4 of it, and some lie between.", "The hybrid's gaps of these glasses can miss those of real films by about 2 eV either way. Silica's is 9.9 eV against a measured 8.9 (Afanas'ev and Stesmans, 2000)."], "quench_ps": 14.4, "partly_crystallised": false, "density_g_cm3": 1.875, "optical_permittivity_zz": 1.949, "gap_ev": {"r2scan": 4.738, "hse06": 5.957, "dielectric_dependent_pbe0": 9.606, "dielectric_dependent_pbe0_with_vibrations": 8.789}, "cations": {"Ga": {"anions_around": 4.667, "median_bond_angstrom": 1.87}, "P": {"anions_around": 4.034, "median_bond_angstrom": 1.569}}, "largest_force_left_ev_angstrom": 0.241, "structure_from_learned_potential": {"lattice_angstrom": [[12.839, 0.0, 0.0], [0.0, 12.839, 0.0], [0.0, 0.0, 12.839]], "sites_fractional": [["P", 0.115, 0.9415, 0.9212], ["O", 0.2369, 0.1158, 0.6904], ["O", 0.6969, 0.1028, 0.7646], ["P", 0.3535, 0.0878, 0.72], ["O", 0.904, 0.4076, 0.1658], ["O", 0.814, 0.5858, 0.0797], ["O", 0.164, 0.2813, 0.7716], ["O", 0.0562, 0.1174, 0.7523], ["O", 0.0539, 0.8479, 0.9705], ["O", 0.1598, 0.6128, 0.8824], ["O", 0.9403, 0.6188, 0.2324], ["O", 0.1789, 0.5548, 0.6609], ["O", 0.8625, 0.6954, 0.5156], ["O", 0.1285, 0.6513, 0.4311], ["O", 0.8821, 0.1029, 0.8409], ["Ga", 0.8196, 0.3374, 0.6537], ["O", 0.6307, 0.1671, 0.451], ["O", 0.8187, 0.3273, 0.8189], ["P", 0.941, 0.7929, 0.9707], ["P", 0.8755, 0.6593, 0.1404], ["O", 0.1293, 0.2106, 0.3959], ["P", 0.8394, 0.4086, 0.9003], ["P", 0.4276, 0.064, 0.5555], ["O", 0.2992, 0.5066, 0.1762], ["O", 0.7806, 0.5105, 0.8712], ["O", 0.8545, 0.8651, 0.9695], ["O", 0.683, 0.3286, 0.3534], ["O", 0.4785, 0.4953, 0.0892], ["P", 0.0689, 0.5374, 0.6764], ["P", 0.1679, 0.2657, 0.487], ["O", 0.0353, 0.0385, 0.9318], ["O", 0.8082, 0.8233, 0.3679], ["O", 0.0056, 0.5253, 0.5662], ["P", 0.6216, 0.999, 0.0805], ["P", 0.6618, 0.3135, 0.2331], ["O", 0.0988, 0.2108, 0.593], ["O", 0.7675, 0.2663, 0.1775], ["O", 0.3777, 0.0836, 0.8294], ["O", 0.2724, 0.2795, 0.5297], ["O", 0.9302, 0.3455, 0.5598], ["P", 0.9981, 0.1291, 0.8591], ["P", 0.7375, 0.7568, 0.289], ["O", 0.2225, 0.8443, 0.1544], ["O", 0.9466, 0.7054, 0.8854], ["Ga", 0.0704, 0.3703, 0.8573], ["P", 0.1988, 0.5377, 0.9573], ["P", 0.922, 0.7107, 0.7615], ["O", 0.6982, 0.4268, 0.1837], ["O", 0.4713, 0.8798, 0.316], ["P", 0.2712, 0.9266, 0.0945], ["O", 0.6611, 0.8468, 0.2512], ["O", 0.5799, 0.0082, 0.1997], ["P", 0.7467, 0.5509, 0.7531], ["P", 0.8064, 0.1097, 0.7383], ["P", 0.1883, 0.5455, 0.1821], ["O", 0.1111, 0.8085, 0.5654], ["P", 0.2246, 0.6845, 0.3528], ["O", 0.7122, 0.8601, 0.6338], ["O", 0.3897, 0.0742, 0.4504], ["O", 0.0067, 0.6379, 0.7173], ["O", 0.3795, 0.6758, 0.1047], ["O", 0.0171, 0.2323, 0.9078], ["O", 0.146, 0.5707, 0.0724], ["O", 0.1937, 0.9756, 0.0104], ["O", 0.8231, 0.1996, 0.4087], ["O", 0.3686, 0.9834, 0.0961], ["O", 0.5645, 0.2649, 0.2061], ["O", 0.9231, 0.8174, 0.724], ["O", 0.1616, 0.9282, 0.82], ["O", 0.7406, 0.0286, 0.5305], ["O", 0.6939, 0.6608, 0.3272], ["P", 0.5706, 0.9225, 0.2869], ["O", 0.3175, 0.5341, 0.9826], ["O", 0.3732, 0.9897, 0.6412], ["O", 0.9507, 0.4273, 0.9303], ["O", 0.8515, 0.0058, 0.6807], ["O", 0.3291, 0.6504, 0.3743], ["O", 0.8805, 0.8981, 0.5257], ["O", 0.6308, 0.9829, 0.3812], ["O", 0.8021, 0.4784, 0.6763], ["O", 0.7835, 0.3716, 0.0099], ["O", 0.9487, 0.4499, 0.397], ["O", 0.1169, 0.4694, 0.2378], ["O", 0.4231, 0.1573, 0.6398], ["O", 0.0284, 0.4442, 0.7399], ["O", 0.994, 0.7992, 0.4048], ["O", 0.6365, 0.5703, 0.7452], ["P", 0.6364, 0.0517, 0.4789], ["P", 0.1431, 0.1925, 0.7005], ["O", 0.8507, 0.1958, 0.6712], ["O", 0.1879, 0.8046, 0.3714], ["O", 0.1682, 0.4222, 0.9448], ["O", 0.6899, 0.0861, 0.0583], ["P", 0.7917, 0.9337, 0.6042], ["O", 0.5859, 0.9062, 0.0275], ["P", 0.8837, 0.7916, 0.4617], ["P", 0.388, 0.5634, 0.0855], ["P", 0.7306, 0.2546, 0.4437], ["Ga", 0.978, 0.4844, 0.2647], ["O", 0.9571, 0.7262, 0.0739], ["O", 0.1095, 0.3821, 0.4923], ["O", 0.8089, 0.7538, 0.189], ["O", 0.8134, 0.657, 0.7513], ["P", 0.9967, 0.422, 0.5024], ["O", 0.7185, 0.3146, 0.5437], ["O", 0.1789, 0.6535, 0.2415], ["P", 0.798, 0.3771, 0.1291], ["P", 0.1036, 0.7716, 0.4596], ["O", 0.5487, 0.0261, 0.5574]]}, "structure_after_r2scan": {"lattice_angstrom": [[13.852, -0.033, -0.639], [-0.033, 12.142, -0.199], [-0.639, -0.199, 12.351]], "sites_fractional": [["P", 0.1304, 0.892, 0.9268], ["O", 0.2756, 0.1485, 0.6931], ["O", 0.7936, 0.1259, 0.869], ["P", 0.3625, 0.077, 0.6568], ["O", 0.9264, 0.3913, 0.1798], ["O", 0.826, 0.5611, 0.0775], ["O", 0.1693, 0.2921, 0.7615], ["O", 0.1223, 0.0916, 0.7625], ["O", 0.0619, 0.8283, 0.9989], ["O", 0.1749, 0.6352, 0.9189], ["O", 0.9315, 0.6262, 0.2488], ["O", 0.1963, 0.5573, 0.6821], ["O", 0.8874, 0.7066, 0.5035], ["O", 0.122, 0.7712, 0.437], ["O", 0.9535, 0.058, 0.8043], ["Ga", 0.8359, 0.3135, 0.6521], ["O", 0.6323, 0.16, 0.4338], ["O", 0.8914, 0.318, 0.8064], ["P", 0.9508, 0.7896, 0.9738], ["P", 0.8711, 0.6535, 0.1419], ["O", 0.0749, 0.1959, 0.3817], ["P", 0.8918, 0.3968, 0.9019], ["P", 0.417, 0.1087, 0.4873], ["O", 0.2724, 0.593, 0.2446], ["O", 0.8306, 0.4992, 0.872], ["O", 0.8823, 0.8777, 0.9553], ["O", 0.72, 0.2924, 0.324], ["O", 0.4465, 0.6244, 0.1947], ["P", 0.0939, 0.5515, 0.6934], ["P", 0.1428, 0.2397, 0.4701], ["O", 0.0935, 0.0192, 0.9428], ["O", 0.7872, 0.8223, 0.3617], ["O", 0.0285, 0.5271, 0.5767], ["P", 0.4641, 0.9481, 0.0749], ["P", 0.7037, 0.2709, 0.1975], ["O", 0.1124, 0.1795, 0.5869], ["O", 0.808, 0.2301, 0.1574], ["O", 0.401, 0.0033, 0.7385], ["O", 0.2487, 0.2433, 0.4829], ["O", 0.9509, 0.3381, 0.5887], ["P", 0.0521, 0.1013, 0.8555], ["P", 0.733, 0.7394, 0.2731], ["O", 0.1909, 0.8908, 0.1915], ["O", 0.9547, 0.6944, 0.8842], ["Ga", 0.0933, 0.365, 0.8666], ["P", 0.2004, 0.5489, 0.9946], ["P", 0.9442, 0.7035, 0.7528], ["O", 0.7325, 0.3935, 0.1549], ["O", 0.4898, 0.8272, 0.3279], ["P", 0.2713, 0.8723, 0.1223], ["O", 0.6471, 0.8147, 0.2293], ["O", 0.5379, 0.9721, 0.1908], ["P", 0.7823, 0.5432, 0.7544], ["P", 0.8377, 0.0916, 0.7723], ["P", 0.1599, 0.5974, 0.2226], ["O", 0.0817, 0.9466, 0.5549], ["P", 0.1786, 0.8169, 0.3298], ["O", 0.7005, 0.8143, 0.6194], ["O", 0.4091, 0.1624, 0.3852], ["O", 0.0456, 0.6677, 0.7196], ["O", 0.2998, 0.7466, 0.1196], ["O", 0.0559, 0.215, 0.9054], ["O", 0.1346, 0.57, 0.1001], ["O", 0.23, 0.8913, 0.999], ["O", 0.8079, 0.1235, 0.402], ["O", 0.3588, 0.9458, 0.1442], ["O", 0.6161, 0.2151, 0.1544], ["O", 0.9154, 0.8123, 0.719], ["O", 0.131, 0.8615, 0.8136], ["O", 0.6874, 0.0151, 0.5623], ["O", 0.7148, 0.6291, 0.3063], ["P", 0.5632, 0.8849, 0.2767], ["O", 0.3079, 0.5562, 0.0554], ["O", 0.3377, 0.0286, 0.532], ["O", 0.9923, 0.4199, 0.9549], ["O", 0.796, 0.975, 0.7234], ["O", 0.2823, 0.8061, 0.357], ["O", 0.839, 0.9139, 0.5364], ["O", 0.6332, 0.9606, 0.3681], ["O", 0.7694, 0.442, 0.679], ["O", 0.8332, 0.3431, 0.9951], ["O", 0.9479, 0.4344, 0.412], ["O", 0.1102, 0.5153, 0.2876], ["O", 0.4318, 0.168, 0.6068], ["O", 0.0509, 0.4696, 0.7673], ["O", 0.9566, 0.8678, 0.4065], ["O", 0.7035, 0.6163, 0.7722], ["P", 0.6165, 0.0395, 0.4631], ["P", 0.1692, 0.1858, 0.6979], ["O", 0.8381, 0.1604, 0.6719], ["O", 0.1124, 0.926, 0.3452], ["O", 0.1896, 0.4272, 0.9642], ["O", 0.4588, 0.0492, 0.0155], ["P", 0.7554, 0.9147, 0.6158], ["O", 0.4768, 0.8329, 0.0417], ["P", 0.8692, 0.8143, 0.4597], ["P", 0.3462, 0.6331, 0.1564], ["P", 0.7433, 0.2133, 0.4252], ["Ga", 0.977, 0.4916, 0.2877], ["O", 0.946, 0.7223, 0.0806], ["O", 0.1069, 0.3652, 0.5053], ["O", 0.799, 0.748, 0.1745], ["O", 0.8782, 0.6015, 0.7159], ["P", 0.0054, 0.4122, 0.521], ["O", 0.7552, 0.2935, 0.5196], ["O", 0.1271, 0.7168, 0.2464], ["P", 0.8336, 0.3509, 0.1197], ["P", 0.0678, 0.8844, 0.453], ["O", 0.5127, 0.0272, 0.495]]}, "run_times": ["r²SCAN and HSE06 on the channel's crystal in our DFT code (8 atoms): 44 s on 16 vCPUs (Intel Xeon).", "melt, quench and vibrations of the glass with PET-MAD, 6 runs (109 atoms): 1,324 to 4,031 s each on 4 vCPUs (AMD EPYC, Intel Xeon).", "r²SCAN relaxation of the glass in our DFT code, 6 runs (109 atoms): 533 to 1,363 s each on 16 vCPUs (AMD EPYC, Intel Xeon).", "levels of the glass in our DFT code, once with HSE06 and twice with dielectric-dependent PBE0, 6 runs (109 atoms): 267 to 585 s each on 16 vCPUs (AMD EPYC, Intel Xeon).", "melt and quench of the insulator on the channel with PET-MAD, 10 runs (240 atoms): 1,392 to 3,915 s each on 16 vCPUs (AMD EPYC).", "r²SCAN relaxation of the stack in our DFT code, 10 runs (240 atoms): 289 to 1,195 s each on 16 vCPUs (AMD EPYC, Intel Xeon)."]}